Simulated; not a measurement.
{"formula": "V4ZnGaN2", "space_group": "P-6m2", "property": "plasma frequency and Fermi velocity", "method": {"name": "r²SCAN", "program": "The DFT code and BoltzTraP2 26.3.1", "known_error": "In our tests on 28 metals, its plasma frequencies missed the measured ones by 13% in the median and were mostly too high, most of all in the magnets Fe and FeSn, at 1.7 and 2.6 times the measured."}, "notes": ["BoltzTraP2 interpolated the bands from 1610 irreducible k-points. The sums over the Fermi surface are at 300 K, without spin–orbit coupling, averaged over magnetic domains. The plasma frequency is Drude's, unscreened. All electrons are taken to have one mean free path λ, which isn't calculated. Correlations that make electrons heavier are left out.", "These are the figures of the magnetic order that is given, and can change much with that order.", "The remaining notes are on the crystal's structure and ground state.", "r²SCAN can give a metal moments that are too large, or that the real one lacks, and can choose the wrong order."], "structure": {"cell": {"a": 2.871, "c": 13.013}, "sites": [["V", "2g", 0, 0, 0.3373], ["V", "2h", "1/3", "2/3", 0.1655], ["Zn", "1a", 0, 0, 0], ["Ga", "1d", "1/3", "2/3", 0.5], ["N", "2i", "2/3", "1/3", 0.2509]], "relaxed_in": "r²SCAN", "starting_structure": "a calculated one from the Open Quantum Materials Database"}, "values": {"plasma_frequency_eV": 2.52, "rms_fermi_velocity_1e5_m_per_s": 2.42, "resistivity_times_mean_free_path_1e-16_ohm_m2": 20.1, "lowest_plasma_frequency_eV": 1.12, "highest_plasma_frequency_eV": 2.98, "resistivity_times_mean_free_path_along_best_axis_1e-16_ohm_m2": 14.6, "resistivity_times_mean_free_path_along_worst_axis_1e-16_ohm_m2": 80.4}, "ground_state": {"method": "r²SCAN", "program": "dft", "energy_above_hull_meV_per_atom": 36, "magnetic_order": "antiferromagnetic"}, "notes_on_the_results": {"notes": ["The plasma frequency is 2.98 eV in the ab plane and 1.12 along c, with a root mean square of 2.52. On their own k-mesh, these sums have 0.48 states per eV and atom at the Fermi level.", "The resistivity times λ is 14.6 × 10⁻¹⁶ Ω m² in the ab plane and 80.4 along c, with a harmonic mean of 20.1."]}, "run_times": {"this_property": ["r²SCAN single point with band energies, 8 runs (16 atoms, 648 k-points, spin-polarised): from 59 s (bands at 98 k-points) to 2.8 min (bands at 805 k-points) on 16 vCPUs (AMD EPYC), summing to 15 min.", "BoltzTraP2, band interpolation and Boltzmann transport, 4 runs (16 atoms, 16 bands): from 5 s (98 irreducible k-points) to 22 s (1,610 irreducible k-points) on 4 vCPUs (AMD EPYC), summing to 40 s.", "Together these used 4.1 vCPU-hours."]}}